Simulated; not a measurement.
{"formula": "NiGa2", "space_group": "I4/mmm", "property": "electric field gradients and quadrupole couplings", "method": {"name": "r²SCAN", "program": "our DFT code", "known_error": "In our tests on 74 crystals, 83 quadrupole couplings of various elements lay typically 10% from the measured ones, and within 25% four times in five, though small ones can be far off."}, "notes": ["The gradients are for atoms at rest. Vzz is the tensor's principal value of largest size. A coupling is the size of eQVzz/h, for the isotope's tabulated quadrupole moment Q (Stone, IAEA, INDC(NDS)-0833, 2021). A site's number counts its element's sites in the structure's order.", "The gradient at Ni is less sure than the known error says. In our repeats of gradients over 0.3 × 10²¹ V/m² that passed our other checks, our DFT code's and VASP's sizes differed by over a quarter at 17 of 48 sites of Ni and 12 of 44 of Ir, against 4% of all others."], "caution": "Some of these results are doubtful; see the notes after them.", "structure": {"cell": {"a": 3.986, "c": 11.192}, "sites": [["Ni", "4e", 0, 0, 0.1188], ["Ga", "4c", 0, 0.5, 0], ["Ga", "4d", 0, 0.5, 0.25]], "relaxed_in": "r²SCAN", "starting_structure": "a calculated one from the Alexandria database"}, "values": {"sites": {"Ni": {"Vzz_1e21_V_per_m2": -2.29, "asymmetry": 0.0, "isotope": "61Ni", "quadrupole_coupling_size_MHz": 8.97, "highest_NQR_line_MHz": 4.48}, "Ga1": {"Vzz_1e21_V_per_m2": 13.0, "asymmetry": 0.67, "Vzz_axis": "at right angles to c", "isotope": "69Ga", "quadrupole_coupling_size_MHz": 53.8, "highest_NQR_line_MHz": 28.8}, "Ga2": {"Vzz_1e21_V_per_m2": -1.53, "asymmetry": 0.0, "Vzz_axis": "along c", "isotope": "69Ga", "quadrupole_coupling_size_MHz": 6.34, "highest_NQR_line_MHz": 3.17}}}, "ground_state": {"method": "r²SCAN", "program": "our DFT code", "energy_above_hull_meV_per_atom": 30, "magnetic_order": "none"}, "notes_on_the_results": {"notes": ["At Ga2, a coarser mesh of k-points changes the gradient by 5%.", "By Löwdin's projections, Ga1's p orbital along the axis of Vzz holds 0.58 electrons, and the two across it 0.81 each on average; Ga2's p orbital along the axis of Vzz holds 0.74 electrons, and the two across it 0.71 each on average. These counts move charge from anions to cations, so they compare only between sites with like neighbours, and to about 0.03 electron. In our tests such counts followed large changes of a gradient, but not always those of about 10%.", "At Ni, a coarser mesh of k-points may change the gradient by up to a quarter, or by 0.04 × 10²¹ V/m² where it is small."]}, "run_times": {"this_property": ["Our DFT code, r²SCAN single point with electric field gradients (6 atoms, 4,608 k-points): 11 s on 16 vCPUs (AMD EPYC).", "Our DFT code, r²SCAN single point with electric field gradients (6 atoms, 2,048 k-points): 17 s on 4 vCPUs (AMD EPYC).", "Our DFT code, r²SCAN single point (6 atoms, 972 k-points): 16 s on 4 vCPUs (AMD EPYC).", "Together these used 5.1 vCPU-minutes."]}}